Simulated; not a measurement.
{"formula": "Zn2Ga5Al2", "space_group": "P-1", "property": "relaxed structure and formation energy", "method": {"name": "r²SCAN", "program": "dft", "known_error": "On alloys and other crystals with few anions or none in our tests, it missed measured formation enthalpies by 0.05 eV per atom and volumes by 1.5% on average. Its competing phases and elements may have used any of our builds. Put on one zero, their energies agreed within 0.13 meV per atom in nine of ten, but about one magnetic run in fifty ended in another state."}, "notes": ["The hull is built from a list of measured and predicted phases of these elements, in the same method. Most of those were relaxed by a learned potential and then loosely by DFT, which in a few left the potential's cell as it was.", "The states at the Fermi level are averaged over about 0.1 eV.", "A label such as Ga1 counts that element's sites, in the structure's order.", "The formation energy is relative to hcp Zn, α-Ga and fcc Al.", "Our list of phases has no other structure of this formula, so none was compared."], "structure": {"cell": {"a": 4.812, "b": 5.576, "c": 6.192, "alpha": 94.62, "beta": 95.09, "gamma": 107.23}, "sites": [["Zn", "2i", 0.1563, 0.3997, 0.3606], ["Ga", "1a", 0, 0, 0], ["Ga", "2i", 0.3939, 0.7575, 0.8232], ["Ga", "2i", 0.3913, 0.2763, 0.7618], ["Al", "2i", 0.2047, 0.9088, 0.3974]], "relaxed_in": "r²SCAN", "before_relaxation": {"source": "a calculated one from the Alexandria database", "space_group": "P-1", "cell": {"a": 4.868, "b": 5.607, "c": 6.356, "alpha": 95.73, "beta": 95.47, "gamma": 106.16}, "sites": [["Zn", "2i", 0.1704, 0.402, 0.3735], ["Ga", "1a", 0, 0, 0], ["Ga", "2i", 0.3855, 0.762, 0.8151], ["Ga", "2i", 0.3963, 0.2777, 0.7746], ["Al", "2i", 0.2031, 0.9088, 0.3976]]}}, "values": {"formation_energy_eV_per_atom": 0.101, "energy_above_hull_meV_per_atom": 101, "cohesive_energy_eV_per_atom": 2.6, "band_gap_eV": 0.0, "states_at_fermi_level_per_eV_per_atom": 0.34, "unenhanced_sommerfeld_coefficient_mJ_per_K2_per_mol_of_atoms": 0.8, "density_g_per_cm3": 5.64, "volume_Å3_per_atom": 17.45, "magnetic_order": "none", "dimensions_of_bonding": 3, "is_polar": false, "nearest_neighbours_Å": {"Zn–Ga": 2.6, "Ga–Al": 2.68, "Ga–Ga": 2.68}, "neighbours": {"Zn": "6 Ga (5 at 2.60 to 2.90 and 1 at 3.26 Å), 3 Al (1 at 2.71, 1 at 2.77 and 1 at 2.84 Å) and 1 Zn at 2.76 Å", "Ga1": "6 Ga (2 at 2.69, 2 at 2.88 and 2 at 2.90 Å), 2 Al at 2.71 Å and 2 Zn at 2.90 Å", "Ga2": "3 Zn (1 at 2.65, 1 at 2.85 and 1 at 3.26 Å), 6 Ga at 2.68 to 3.19 Å and 2 Al at 2.79 and 2.98 Å", "Ga3": "2 Zn at 2.60 and 2.86 Å, 4 Ga at 2.68 to 2.95 Å and 3 Al (1 at 2.68, 1 at 2.80 and 1 at 2.81 Å)", "Al": "6 Ga at 2.68 to 2.98 Å, 3 Zn (1 at 2.71, 1 at 2.77 and 1 at 2.84 Å) and 2 Al at 2.82 and 2.86 Å"}, "lowest_mixture_of_other_formulas": [{"formula": "Ga", "share_of_atoms": 0.556}, {"formula": "Al", "share_of_atoms": 0.222}, {"formula": "Zn", "share_of_atoms": 0.222}], "energy_above_that_mixture_meV_per_atom": 101}, "notes_on_the_results": {"notes": ["DFT reaches this structure both by itself and after a learned potential has taken the relaxation's first steps. No distortion of lower symmetry was looked for, except any that an order of spins or orbitals brings, so the crystal may be unstable against one.", "No moments survive from a start with parallel spins."]}, "run_times": {"relaxation_and_ground_state": ["The learned potential PET-MAD, first guess at the structure, which DFT may not use (9 atoms): 11 s on 4 vCPUs (AMD EPYC).", "r²SCAN single point, 2 runs (9 atoms, 60 k-points, spin-polarised): 17 to 19 s each on 4 vCPUs (Intel Xeon).", "r²SCAN single point, 6 runs (9 atoms): from 4 s (240 k-points, light settings) to 11 s (240 k-points, spin-polarised, light settings) on 16 vCPUs, summing to 47 s.", "r²SCAN relaxation, 7 runs (9 atoms): from 7 s (96 k-points, 9 steps) to 2.0 min (616 k-points, 15 steps) on 16 vCPUs, summing to 3.5 min.", "r²SCAN single point with band energies (9 atoms, 280 k-points, bands at 734 k-points): 10 s on 16 vCPUs (AMD EPYC).", "Together these used 74 vCPU-minutes."]}}